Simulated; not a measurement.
{"formula": "HgAs2", "space_group": "C2/m", "property": "Bader charges", "method": {"name": "r²SCAN+rVV10, with Bader's analysis of the density", "program": "our DFT code", "known_error": "In our tests on over 100 crystals, our DFT code's and VASP's mean charges of an element differed by 0.01 e in the median, and by about 0.3 e at most, in perchlorates, where our DFT code's match a calculation with all the electrons."}, "notes": ["A Bader charge is not an oxidation state: in a salt it's usually smaller, and in an alloy it also counts how the atoms share the space.", "Our own script averages the atoms' charges, and gives any maximum of the density on a bond between two like atoms of a non-metal or metalloid to those atoms.", "Electrons between the atoms, as in an electride, count as an atom's unless the density has a maximum there.", "The values leave out spin–orbit coupling."], "values": {"mean_charges_e": {"Hg": 0.09, "As": -0.05}, "mean_basin_volumes_Å3": {"Hg": 29.1, "As": 25.3}}, "structure": {"cell": {"a": 11.169, "b": 3.526, "c": 4.383, "beta": 112.46}, "sites": [["Hg", "2a", 0, 0, 0], ["As", "4i", 0.1919, 0, 0.8076]], "relaxed_in": "r²SCAN+rVV10", "starting_structure": "a calculated one from the Alexandria database"}, "ground_state": {"method": "r²SCAN+rVV10", "program": "our DFT code", "energy_above_hull_meV_per_atom": 55, "magnetic_order": "none"}, "notes_on_the_results": {"notes": ["The remaining notes are on the crystal's structure and ground state.", "Another structure of this formula, one built by analogy with a form of CdAs₂, in space group I4_122, lies 17 meV per atom below the crystal."]}, "run_times": {"this_property": ["Our DFT code, r²SCAN+rVV10 single point with Bader charges (3 atoms, 2,880 k-points): 13 s on 16 vCPUs (AMD EPYC)."]}}